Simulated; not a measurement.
{"series": "Loss of X from In(NH2)2X as a radical, in the gas", "what_changes": "the ligand X", "about": "These values are gathered from the members' own records, and the series may have further members that aren't given here. A pair of members is compared in the methods that have both. The methods disagree on it if two put it in opposite orders, each by more than any stated margin, and it's otherwise too close to tell if one is within that margin. Signs are counted likewise. A percentage is null where the mean size is within the margin. Agreement between methods doesn't show that they're right.", "quantities": [{"quantity": "the reaction's enthalpy at 298 K, in kJ/mol", "methods_and_checks": ["Single points, in Gaussian bases, on PBE0-D3(BJ) structures, with shared vibrational and spin–orbit terms. CCSD(T) is in a triple-zeta basis, with MP2's correction to quadruple zeta. A member may never have been made. The check that follows covers only the members that are marked as within it. On 36 measured main-group bond enthalpies (nearly all to H, halogens or alkyls, and none of them to Ga or In), ωB97M-V is off by a mean of 10 kJ/mol (3.1%), and passes the marks that were set beforehand."], "members": [{"member": "InMe(NH2)2 (X = Me)", "ωB97M-V": 273.1, "PBE0-D3(BJ)": 257.4, "r²SCAN-D4": 236.0, "ωB97M(2)": 273.3, "CCSD(T)": 268.2}, {"member": "InCl(NH2)2 (X = Cl)", "ωB97M-V": 399.3, "PBE0-D3(BJ)": 389.2, "r²SCAN-D4": 385.9, "ωB97M(2)": 396.3, "CCSD(T)": 390.2}, {"member": "In(NH2)3 (X = NH2, amido)", "ωB97M-V": 302.3, "PBE0-D3(BJ)": 285.6, "r²SCAN-D4": 271.4, "ωB97M(2)": 305.3, "CCSD(T)": 300.1}, {"member": "In(NH2)2(NMe2) (X = NMe2, dimethylamido)", "ωB97M-V": 239.0, "PBE0-D3(BJ)": 221.1, "r²SCAN-D4": 204.1, "ωB97M(2)": 245.8, "CCSD(T)": 244.9}], "agreement": {"margin": 4.0, "all methods": {"on_each_member's_sign": {"agree": 4, "disagree": 0}, "on_each_pair's_order": {"agree": 6, "disagree": 0}}, "PBE0-D3(BJ) against ωB97M-V": {"on_each_member's_sign": {"agree": 4, "disagree": 0}, "on_each_pair's_order": {"agree": 6, "disagree": 0}, "mean_difference": -15.1, "mean_absolute_difference_as_percent_of_the_mean_size": 5.0, "mean_absolute_difference_in_changes_between_members_as_percent_of_their_mean_size": 4.8}, "r²SCAN-D4 against ωB97M-V": {"on_each_member's_sign": {"agree": 4, "disagree": 0}, "on_each_pair's_order": {"agree": 6, "disagree": 0}, "mean_difference": -29.1, "mean_absolute_difference_as_percent_of_the_mean_size": 9.6, "mean_absolute_difference_in_changes_between_members_as_percent_of_their_mean_size": 14.7}, "ωB97M(2) against ωB97M-V": {"on_each_member's_sign": {"agree": 4, "disagree": 0}, "on_each_pair's_order": {"agree": 6, "disagree": 0}, "mean_difference": 1.75, "mean_absolute_difference_as_percent_of_the_mean_size": 1.1, "mean_absolute_difference_in_changes_between_members_as_percent_of_their_mean_size": 6.3}, "CCSD(T) against ωB97M-V": {"on_each_member's_sign": {"agree": 4, "disagree": 0}, "on_each_pair's_order": {"agree": 6, "disagree": 0}, "mean_difference": -2.58, "mean_absolute_difference_as_percent_of_the_mean_size": 1.8, "mean_absolute_difference_in_changes_between_members_as_percent_of_their_mean_size": 9.4}}}, {"quantity": "the length of the bond that breaks, in Å", "methods_and_checks": ["Relaxed in PBE0-D3(BJ), in the DFT code. On 33 measured gas-phase bond lengths, PBE0-D3(BJ) is off by a mean of 0.009 Å (0.5%), and passes the marks that were set beforehand."], "members": [{"member": "InMe(NH2)2 (X = Me)", "PBE0-D3(BJ)": 2.139}, {"member": "InCl(NH2)2 (X = Cl)", "PBE0-D3(BJ)": 2.336}, {"member": "In(NH2)3 (X = NH2, amido)", "PBE0-D3(BJ)": 2.026}, {"member": "In(NH2)2(NMe2) (X = NMe2, dimethylamido)", "PBE0-D3(BJ)": 2.014}]}]}